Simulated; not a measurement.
{"formula": "Y5Co2Te2", "space_group": "Cmcm", "property": "relaxed structure and formation energy", "method": {"name": "r²SCAN+rVV10", "program": "dft", "known_error": "On compounds with a large volume per atom in our tests, it missed measured formation enthalpies by 0.06 eV per atom and volumes by 1.7% on average. Its competing phases and elements may have used any of our builds. Put on one zero, their energies agreed within 0.13 meV per atom in nine of ten, but about one magnetic run in fifty ended in another state."}, "notes": ["A learned potential took the relaxation's first steps, and DFT finished it. No distortion of lower symmetry was looked for, except any that an order of spins or orbitals brings, so the crystal may be unstable against one.", "The values with spin–orbit coupling rest on a further run, with no atom moved and the spins started along c. All the others leave it out.", "The hull is built from a list of measured and predicted phases of these elements, in the same method. Most of those were relaxed by a learned potential and then loosely by DFT, which in a few left the potential's cell as it was.", "In our tests the cohesive energies of 22 transition metals missed by 0.4 eV per atom on average, and a compound carries its elements' errors in proportion.", "The states at the Fermi level are averaged over about 0.1 eV.", "A label such as Y1 counts that element's sites, in the structure's order.", "Our list of phases has no other structure of this formula, so none was compared.", "r²SCAN+rVV10 can give a metal moments that are too large, or that the real one lacks, and can choose the wrong order."], "structure": {"cell": {"a": 3.956, "b": 15.111, "c": 14.981}, "sites": [["Y", "4c", 0, 0.1037, 0.25], ["Y", "8f", 0, 0.2442, 0.6269], ["Y", "8f", 0, 0.4614, 0.1205], ["Co", "4c", 0, 0.3272, 0.25], ["Co", "4c", 0, 0.9029, 0.25], ["Te", "8f", 0, 0.1168, 0.0389]], "relaxed_in": "r²SCAN+rVV10", "before_relaxation": {"source": "a calculated one from the Materials Project", "space_group": "Cmcm", "cell": {"a": 3.944, "b": 15.298, "c": 15.014}, "sites": [["Y", "4c", 0, 0.1033, 0.25], ["Y", "8f", 0, 0.244, 0.6297], ["Y", "8f", 0, 0.4614, 0.123], ["Co", "4c", 0, 0.3241, 0.25], ["Co", "4c", 0, 0.9105, 0.25], ["Te", "8f", 0, 0.1179, 0.0381]]}}, "values": {"formation_energy_eV_per_atom": -0.788, "energy_above_hull_meV_per_atom": 0, "cohesive_energy_eV_per_atom": 4.87, "band_gap_eV": 0.0, "states_at_fermi_level_per_eV_per_atom": 0.65, "unenhanced_sommerfeld_coefficient_mJ_per_K2_per_mol_of_atoms": 1.54, "density_g_per_cm3": 6.06, "volume_Å3_per_atom": 24.88, "magnetic_order": "ferrimagnetic", "kind_of_order_is_decided_in_this_method": true, "net_moment_μB_per_formula_unit": 0.2, "formation_energy_with_spin_orbit_eV_per_atom": -0.785, "band_gap_with_spin_orbit_eV": 0.0, "states_at_fermi_level_with_spin_orbit_per_eV_per_atom": 0.65, "dimensions_of_bonding": 3, "is_polar": false, "nearest_neighbours_Å": {"Co–Co": 2.29, "Y–Co": 2.81, "Y–Te": 3.14}, "neighbours": {"Y1": "2 Co at 3.03 and 3.38 Å, 2 Te at 3.17 Å and 8 Y (4 at 3.51 and 4 at 3.55 Å)", "Y2": "3 Co (1 at 2.89 and 2 at 2.91 Å), 3 Te (1 at 3.14 and 2 at 3.17 Å) and 5 Y (2 at 3.55, 2 at 3.68 and 1 at 3.69 Å)", "Y3": "3 Co (1 at 2.81 and 2 at 2.91 Å), 4 Te (2 at 3.30 and 2 at 3.32 Å) and 6 Y at 3.51 to 3.88 Å", "Co1": "2 Co at 2.29 Å (120° apart) and 7 Y (2 at 2.81, 4 at 2.91 and 1 at 3.38 Å)", "Co2": "2 Co at 2.29 Å (120° apart) and 7 Y (2 at 2.89, 4 at 2.91 and 1 at 3.03 Å)", "Te": "8 Y at 3.14 to 3.32 Å"}, "lowest_mixture_of_other_formulas": [{"formula": "Y2Co2Te", "space_group": "P6_3/mmc", "share_of_atoms": 0.494, "formation_energy_eV_per_atom": -0.732, "structure_is_by_analogy": true}, {"formula": "Y6CoTe5", "space_group": "C2/m", "share_of_atoms": 0.296, "formation_energy_eV_per_atom": -1.377, "structure_is_by_analogy": true}, {"formula": "Y", "share_of_atoms": 0.21}], "energy_above_that_mixture_meV_per_atom": -18}, "notes_on_the_results": {"notes": ["Through its 2 Te, Y1 shares corners with 14 Y (Y–Te–Y 66 to 146°). Through its 3 Te, Y2 shares edges with 4 Y, and corners with 13 Y (Y–Te–Y 68 to 155°). Through its 4 Te, Y3 shares a face with 1 Y, edges with 6 Y, and corners with 12 Y (Y–Te–Y 66 to 155°). That count leaves out Co.", "The formation energy is relative to hcp Y (ferromagnetic in r²SCAN+rVV10, unlike the real metal; the moments lower that metal by about 40 meV per Y atom), ferromagnetic fcc Co (lower in r²SCAN+rVV10 than its usual form) and trigonal Te."]}, "run_times": {"relaxation_and_ground_state": ["r²SCAN+rVV10 single point (18 atoms, 24 k-points, spin-polarised): 54 s on 4 vCPUs (AMD EPYC).", "r²SCAN+rVV10 single point, 23 runs: from 9 s (18 atoms, 80 k-points, light settings) to 2.4 min (36 atoms, 150 k-points, spin-polarised) on 16 vCPUs, summing to 19 min.", "r²SCAN+rVV10 relaxation, 2 runs (spin-polarised): 61 s (18 atoms, 96 k-points, 7 steps) and 7.3 min (36 atoms, 150 k-points, 6 steps) on 16 vCPUs (AMD EPYC).", "r²SCAN+rVV10 single point with band energies (18 atoms, 300 k-points, bands at 130 k-points, spin-polarised): 2.0 min on 16 vCPUs (AMD EPYC).", "r²SCAN+rVV10 single point with density of states (18 atoms, 40 k-points, 320-point k-mesh for the density of states, spin-polarised): 41 s on 16 vCPUs (AMD EPYC).", "r²SCAN+rVV10+SOC single point with density of states (18 atoms, 40 k-points, 320-point k-mesh for the density of states): 2.0 min on 16 vCPUs (AMD EPYC).", "Together these used 8.6 vCPU-hours."]}}